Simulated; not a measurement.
{"formula": "MgCdTe2", "space_group": "I-42d", "property": "Seebeck coefficient against doping and temperature", "of": {"carriers": "electrons"}, "method": {"name": "Boltzmann equation at a constant relaxation time, on HSE06's bands with spin–orbit coupling, as our own script fitted them to its levels and r²SCAN's", "program": "The DFT code and BoltzTraP2 26.3.1"}, "notes": ["BoltzTraP2 interpolated the bands from 107 k-points that symmetry leaves distinct, and misses further points near the edges by about 1 meV.", "Each mass is that of one parabolic band with as many electrons and the same conductivity or Seebeck coefficient.", "The values without an axis are for grains of all orientations side by side.", "While one sign of carrier conducts, the coefficient depends on how the relaxation time changes with energy, and not on its length. The second set of values has scattering in proportion to the density of states, which in doped crystals missed measurements by more, nearly always falling short, and sometimes had the wrong sign.", "The highest power factor is sought among the dopings of 10¹⁷ to 10²¹ per cm³ that give the coefficient the carriers' own sign, and leave the Fermi level within 0.5 eV of the gap.", "Doping only moves the Fermi level in the static crystal's bands, which is crude at 10²¹ per cm³. Phonon drag and polarons are left out, and whether the crystal can be so doped or so heated isn't calculated.", "The remaining notes are on the crystal's structure and ground state.", "The gap in r²SCAN+rVV10 is typically 20 to 30% too narrow, by our tests.", "With spin–orbit coupling a gap in r²SCAN+rVV10 is usually too narrow, so it needn't be nearer the real one than the gap without."], "caution": "Some of these results are doubtful; see the notes after them.", "values": {"net_doping_per_cm3": [1e+18, 1e+19, 1e+20, 1e+21], "seebeck_coefficient_microvolt_per_K": {"300 K": [-257, -96, -25, null], "600 K": [-347, -164, -51, null], "900 K": [-403, -214, -78, null]}, "seebeck_coefficient_with_scattering_by_density_of_states_microvolt_per_K": {"300 K": [-207, -61, -6, null], "600 K": [-292, -115, -14, null], "900 K": [-343, -156, -24, null]}, "seebeck_coefficient_by_axis_microvolt_per_K": {"a": {"300 K": [-257, -96, -25, null], "600 K": [-347, -165, -51, null], "900 K": [-403, -214, -79, null]}, "c": {"300 K": [-257, -96, -25, null], "600 K": [-346, -164, -50, null], "900 K": [-402, -213, -75, null]}}, "conductivity_over_relaxation_time_1e18_per_ohm_m_s": {"300 K": [0.17, 1.6, 12, null], "600 K": [0.16, 1.5, 12, null], "900 K": [0.15, 1.4, 11, null]}, "conductivity_over_relaxation_time_by_axis_1e18_per_ohm_m_s": {"a": {"300 K": [0.17, 1.6, 12, null], "600 K": [0.16, 1.6, 12, null], "900 K": [0.15, 1.5, 11, null]}, "c": {"300 K": [0.17, 1.6, 12, null], "600 K": [0.16, 1.5, 11, null], "900 K": [0.15, 1.4, 11, null]}}, "fermi_level_above_the_conduction_band_bottom_eV": {"300 K": [-0.01, 0.1, 0.41, null], "600 K": [-0.08, 0.07, 0.4, null], "900 K": [-0.17, 0.03, 0.38, null]}, "conductivity_mass_in_electron_masses": {"300 K": [0.16, 0.17, 0.24, null], "600 K": [0.17, 0.18, 0.24, null], "900 K": [0.19, 0.19, 0.25, null]}, "seebeck_mass_in_electron_masses": {"300 K": [0.15, 0.16, 0.18, null], "600 K": [0.16, 0.16, 0.18, null], "900 K": [0.16, 0.17, 0.19, null]}, "highest_power_factor_over_relaxation_time_1e10_W_per_m_K2_s": {"300 K": 1.6, "600 K": 4.3, "900 K": 7.6}, "doping_at_that_power_factor_per_cm3": {"300 K": 5e+18, "600 K": 2e+19, "900 K": 3e+19}, "seebeck_coefficient_at_that_power_factor_microvolt_per_K": {"300 K": -132, "600 K": -136, "900 K": -138}, "gap_of_these_bands_eV": 2.17}, "structure": {"cell": {"a": 6.471, "c": 12.977}, "sites": [["Mg", "4a", 0, 0, 0], ["Cd", "4b", 0, 0, 0.5], ["Te", "8d", 0.2441, 0.25, 0.125]], "relaxed_in": "r²SCAN+rVV10", "starting_structure": "a calculated one from the Materials Project"}, "ground_state": {"method": "r²SCAN+rVV10", "program": "dft", "energy_above_hull_meV_per_atom": 3, "magnetic_order": "none"}, "notes_on_the_results": {"notes": ["The bands are r²SCAN's, corrected by a fit to HSE06's own levels at 35 k-points. Near the edges the fit misses a point that is left out of it by about 1 meV, on average.", "The bands have a gap of 2.17 eV, against a gap of 1.91 eV in r²SCAN with spin–orbit coupling.", "Within 0.3 eV of their bottom, the conduction bands have minima at Γ (one valley).", "A null Seebeck coefficient at one doping is where the Fermi level would lie over 0.5 eV beyond the gap, which wasn't calculated."], "on_the_method": {"known_error": "In our only tests with gaps over 1 eV in r²SCAN, on three oxides and TiCoSb, whose gaps reach 2.2 eV, it fell short of all 14 measured coefficients, typically by a third."}}, "run_times": {"this_property": ["r²SCAN single point, 2 runs (8 atoms): 8 s (32 k-points) and 11 s (147 k-points) on 4 vCPUs (AMD EPYC).", "r²SCAN single point with band energies, 2 runs (8 atoms, 32 k-points): 6 s (bands at 3 k-points) and 11 s (bands at 39 k-points) on 4 vCPUs (AMD EPYC).", "r²SCAN+SOC single point with band energies, 3 runs (8 atoms, 32 k-points): from 18 s (bands at 20 k-points) to 36 s (bands at 70 k-points) on 16 vCPUs (AMD EPYC), summing to 78 s.", "r²SCAN+SOC single point with band energies, 2 runs (8 atoms, 32 k-points): 22 s (bands at 3 k-points) and 22 s (bands at 5 k-points) on 4 vCPUs (AMD EPYC).", "Gaussian-process model of a hybrid's correction to the bands, 3 runs: 1 s each on 4 vCPUs, summing to 3 s.", "HSE06+SOC single point with band energies, 2 runs (8 atoms, 16 k-points, light settings): 4.6 min (bands at 12 k-points) and 5.1 min (bands at 18 k-points) on 16 vCPUs (AMD EPYC).", "BoltzTraP2, band interpolation and Boltzmann transport (8 atoms, 14 bands, 107 irreducible k-points): 7 s on 4 vCPUs (Intel Xeon).", "BoltzTraP2, band interpolation and search for valleys (8 atoms, 14 bands, 107 irreducible k-points): 6 s on 4 vCPUs (Intel Xeon).", "Together these used 3.0 vCPU-hours."]}}